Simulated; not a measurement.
{"formula": "C10H16N4O8P2", "space_group": "P-1", "property": "orbital make-up of the electronic states", "method": {"name": "r²SCAN+rVV10, with Löwdin's projections of the states", "program": "our DFT code", "known_error": "In our tests on 61 crystals, our DFT code and VASP agreed within 0.05 eV on a centre and 1 point on a share nine times in ten, but another choice of orbitals often changes a share by 10 to 60% of itself, and typically moves a centre by 0.1 eV, or by 0.3 for an early metal's d and 0.7 for a metal's p."}, "notes": ["Our DFT code projects the states on free atoms' orbitals, made orthogonal by Löwdin's method, and our own script averages over energy, so counts and shares are approximate.", "A shell's centre is the mean energy of the middle 80% of its filled states, over all its element's atoms, and its marks are the means around their 10% and 90% points. Its count includes its share of the bonds, so a formally empty shell has one too.", "Energies are from the valence-band top, and states are counted down to −12 eV. A shell may have gaps between its marks, so its centre is a mean and needn't be a level. Weight in a distant band can pull a mark far out, and the centre too.", "The shares of the highest filled and the lowest empty state are means over any states that are degenerate with them. Those within 0.3 eV can differ, since a flatter band nearby can outweigh that state.", "The rest of the states lies in shells that aren't named, such as most elements' outer s, or in no orbital, as between the atoms.", "The remaining notes are on the crystal's structure and ground state.", "In a crystal of molecules, the gap in r²SCAN+rVV10 was typically 35 to 45% narrower than by G₀W₀ in our tests."], "caution": "Some of these results are doubtful; see the notes after them.", "structure": {"cell": {"a": 8.599, "b": 8.517, "c": 10.225, "alpha": 73.33, "beta": 84.77, "gamma": 85.35}, "sites": [["C", "2i", 0, 0.3, 0.2995], ["C", "2i", 0.0915, 0.5739, 0.6639], ["C", "2i", 0.094, 0.1736, 0.5361], ["C", "2i", 0.1013, 0.1883, 0.3965], ["C", "2i", 0.1033, 0.636, 0.91], ["C", "2i", 0.1926, 0.4774, 0.7555], ["C", "2i", 0.1895, 0.0592, 0.6204], ["C", "2i", 0.2004, 0.5115, 0.8793], ["C", "2i", 0.2966, 0.9539, 0.5683], ["C", "2i", 0.3007, 0.9735, 0.427], ["H", "2i", 0.0105, 0.2509, 0.5787], ["H", "2i", 0.0411, 0.1187, 0.9097], ["H", "2i", 0.0856, 0.5521, 0.5655], ["H", "2i", 0.1071, 0.6639, 1.0069], ["H", "2i", 0.1832, 0.0489, 0.7287], ["H", "2i", 0.182, 0.7155, 0.2437], ["H", "2i", 0.2169, 0.0972, 0.2466], ["H", "2i", 0.2658, 0.3789, 0.7313], ["H", "2i", 0.2949, 0.2967, 0.0097], ["H", "2i", 0.3256, 0.4661, 0.055], ["H", "2i", 0.3776, 0.9005, 0.3746], ["H", "2i", 0.3808, 0.8319, 0.7512], ["H", "2i", 0.4266, 0.4297, 0.9154], ["H", "2i", 0.4735, 0.9145, 0.9265], ["H", "2i", 0.4633, 0.3562, 0.5733], ["H", "2i", 0.4666, 0.7618, 0.615], ["P", "2i", 0.2478, 0.986, 0.0226], ["P", "2i", 0.3778, 0.5444, 0.3184], ["O", "2i", 0.1331, 0.87, 0.1146], ["O", "2i", 0.1576, 0.125, 0.9155], ["O", "2i", 0.205, 0.6229, 0.3265], ["O", "2i", 0.3459, 0.0704, 0.0954], ["O", "2i", 0.3593, 0.8892, 0.9373], ["O", "2i", 0.3902, 0.3911, 0.4363], ["O", "2i", 0.4156, 0.5214, 0.1772], ["O", "2i", 0.4884, 0.6765, 0.3348], ["N", "2i", 0.0033, 0.7281, 0.8229], ["N", "2i", 0.2054, 0.0867, 0.3499], ["N", "2i", 0.315, 0.4203, 0.9718], ["N", "2i", 0.3899, 0.8408, 0.6502]], "relaxed_in": "r²SCAN+rVV10", "starting_structure": "a measured one from the Crystallography Open Database"}, "values": {"filled_shells": {"C 2p": {"electrons_per_atom": 2.6, "centre_eV": -5.59, "lower_mark_eV": -9.7, "upper_mark_eV": -1.8}, "H 1s": {"electrons_per_atom": 0.5, "centre_eV": -7.51, "lower_mark_eV": -10.4, "upper_mark_eV": -4.4}, "P 3p": {"electrons_per_atom": 1.1, "centre_eV": -6.51, "lower_mark_eV": -9.3, "upper_mark_eV": -3.7}, "O 2p": {"electrons_per_atom": 5.0, "centre_eV": -4.18, "lower_mark_eV": -8.7, "upper_mark_eV": -1.9}, "N 2p": {"electrons_per_atom": 3.6, "centre_eV": -6.28, "lower_mark_eV": -10.0, "upper_mark_eV": -1.5}}, "shares_within_0.3_eV_of_the_valence_band_top_percent": {"C 2p": 56, "N 2p": 41, "O 2p": 1, "the rest": 1}, "shares_within_0.3_eV_of_the_conduction_band_bottom_percent": {"C 2p": 65, "N 2p": 31, "H 1s": 1, "the rest": 4}, "shares_of_the_highest_filled_state_percent": {"C 2p": 55, "N 2p": 43, "O 2p": 1, "the rest": 1}, "shares_of_the_lowest_empty_state_percent": {"C 2p": 64, "N 2p": 30, "H 1s": 1, "the rest": 4}}, "ground_state": {"method": "r²SCAN+rVV10", "program": "our DFT code", "energy_above_hull_meV_per_atom": 142, "magnetic_order": "none"}, "notes_on_the_results": {"notes": ["What a shell has below the lowest energy that is counted, as in the 2s bands of N, O and F, is left out, so its count can be short. That limit may run through a band here, so the marks and centres of H 1s may depend on it."]}, "run_times": {"this_property": ["Our DFT code, r²SCAN+rVV10 single point with density of states (80 atoms, 3×3×3 k-mesh, 294-point k-mesh for the density of states): 5.5 min on 16 vCPUs (Intel Xeon)."]}}